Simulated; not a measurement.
{"formula": "Na2Pb2(CO3)3", "space_group": "Amm2", "property": "spin–orbit splittings at the band edges", "method": {"name": "r²SCAN with spin–orbit coupling", "program": "dft", "known_error": "In our tests on 11 semiconductors with no atom heavier than tellurium, r²SCAN's split-off energies were typically 5% under the measured ones (in Carrier and Wei, arXiv:cond-mat/0403409), while its gaps are usually too narrow, and its spin splittings have had only one test against measurement (Sakano et al., arXiv:1205.3005)."}, "notes": ["The bands, and so the gap, were made self-consistent with spin–orbit coupling, with no atom moved.", "Coordinates of k are in the reciprocal axes of the conventional cell.", "The remaining notes are on the crystal's structure and ground state.", "The gap in r²SCAN is typically 20 to 30% too narrow, by our tests.", "With spin–orbit coupling a gap in r²SCAN is usually too narrow, so it needn't be nearer the real one than the gap without."], "values": {"r²SCAN_gap_without_the_coupling_eV": 4.11, "r²SCAN_gap_with_the_coupling_eV": 3.72, "valence_top_at": "zone-boundary point k = (0.5, 1, 0)", "conduction_bottom_at": "near k = (0, 0.83, 0)", "valence_spin_splitting_meV": 0, "valence_spin_splitting_coefficient_α_eV_Å": 0.1, "conduction_spin_splitting_meV": 91, "conduction_spin_splitting_coefficient_α_eV_Å": 0.58}, "structure": {"cell": {"a": 5.142, "b": 11.768, "c": 7.443}, "sites": [["Na", "2a", 0, 0, 0], ["Na", "2b", 0.5, 0, 0.3006], ["Pb", "4d", 0, 0.216, 0.4147], ["C", "2a", 0, 0, 0.6163], ["C", "4e", 0.5, 0.1917, 0.0697], ["O", "2a", 0, 0, 0.4401], ["O", "4d", 0, 0.0949, 0.6997], ["O", "4e", 0.5, 0.2123, 0.487], ["O", "8f", 0.283, 0.143, 0.1106]], "relaxed_in": "r²SCAN", "starting_structure": "a guess, made by putting other elements into another crystal's structure, and relaxing or resizing it with learned potentials"}, "ground_state": {"method": "r²SCAN", "program": "dft", "energy_above_hull_meV_per_atom": 1, "magnetic_order": "none"}, "notes_on_the_results": {"notes": ["Without the coupling, neither edge is a threefold level that lies clear of the other bands, so no split-off energy is given.", "Spins at the valence edge: the band's two branches lie within 1 meV of each other. Near the zone-boundary point k = (0.5, 1, 0) they part by 2αk, with a linear coefficient α of 0.10 eV Å along [1 0 0], 0.07 along [0 1 0], and next to nothing at right angles to both. The spins circle round the point at right angles to k, in Rashba's pattern. Their component along any one axis makes up at most 68% of their squared length, with each direction of k weighted by its splitting squared. Rashba's pattern makes up 97% of the spins' squared length, with the same weights.", "Spins at the conduction edge: the band's two branches lie 91 meV apart. The edge lies 0.089 Å⁻¹ from the zone-boundary point k = (0, 1, 0), where time reversal makes them meet, and 21 meV lower than the band there. Near that point they part by 2αk, with a linear coefficient α of 0.58 eV Å along [0 1 0], 0.29 along [1 0 0], and next to nothing at right angles to both. The spins circle round the point at right angles to k, in Rashba's pattern. Their component along any one axis makes up at most 83% of their squared length, with each direction of k weighted by its splitting squared. But the spin–orbit field that splits the branches keeps less to one axis than the spins do, since they follow it more fully along some axes than along others. The field's share, which is the largest α² over the sum of α² along α's three principal axes, is 80%, and counts as the overall share. Rashba's pattern makes up 87% of the spins' squared length, with the same weights."]}, "run_times": {"this_property": ["r²SCAN+SOC single point with band energies (16 atoms, 54 k-points, with a search for the band edges over many further k-points): 45 s on 16 vCPUs (AMD EPYC)."]}}